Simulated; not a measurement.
{"formula": "MgCdS2", "space_group": "P-4m2", "property": "relaxed structure and formation energy", "method": {"name": "r²SCAN", "program": "dft", "known_error": "On compounds other than oxides and halides in our tests, it missed measured formation enthalpies by 0.06 eV per atom and volumes by 1.6% on average. Its competing phases and elements may have used any of our builds. Put on one zero, their energies agreed within 0.13 meV per atom in nine of ten, but about one magnetic run in fifty ended in another state."}, "notes": ["A learned potential took the relaxation's first steps, and DFT finished it. No distortion of lower symmetry was looked for, except any that an order of spins or orbitals brings, so the crystal may be unstable against one.", "The hull is built from a list of measured and predicted phases of these elements, in the same method. Most of those were relaxed by a learned potential and then loosely by DFT, which in a few left the potential's cell as it was.", "A label such as S1 counts that element's sites, in the structure's order.", "The formation energy is relative to hcp Mg, hcp Cd and orthorhombic S₈.", "The gap in r²SCAN is typically 20 to 30% too narrow, by our tests."], "values": {"formation_energy_eV_per_atom": -1.224, "energy_above_hull_meV_per_atom": 19, "cohesive_energy_eV_per_atom": 3.4, "band_gap_eV": 2.48, "gap_is_direct": true, "least_direct_gap_eV": 2.48, "density_g_per_cm3": 3.47, "volume_Å3_per_atom": 24.0, "magnetic_order": "none", "dimensions_of_bonding": 3, "is_polar": false, "nearest_neighbours_Å": {"Mg–S": 2.45, "Cd–S": 2.54}, "neighbours": {"Mg": "4 S (2 at 2.45 and 2 at 2.46 Å) [MgS₄ tetrahedron]", "Cd": "4 S at 2.54 Å [CdS₄ tetrahedron]", "S1": "4 Mg at 2.46 Å", "S2": "4 Cd at 2.54 Å", "S3": "2 Mg at 2.45 Å and 2 Cd at 2.54 Å"}, "shortest_distances_of_other_pairs_Å": {"Mg–Mg": 3.99}, "lowest_mixture_of_other_formulas": [{"formula": "CdS", "space_group": "P6_3mc", "share_of_atoms": 0.5, "formation_energy_eV_per_atom": -0.81, "structure_is_from": "the Materials Project"}, {"formula": "MgS", "space_group": "Fm-3m", "share_of_atoms": 0.5, "formation_energy_eV_per_atom": -1.677, "structure_is_from": "the Materials Project"}], "energy_above_that_mixture_meV_per_atom": 19}, "structure": {"cell": {"a": 4.084, "c": 11.513}, "sites": [["Mg", "2g", 0, 0.5, 0.1194], ["Cd", "2g", 0, 0.5, 0.6309], ["S", "1a", 0, 0, 0], ["S", "1d", 0, 0, 0.5], ["S", "2f", 0.5, 0.5, 0.2376]], "relaxed_in": "r²SCAN", "before_relaxation": {"source": "a calculated one from the Alexandria database", "space_group": "P-4m2", "cell": {"a": 4.116, "c": 11.581}, "sites": [["Mg", "2g", 0, 0.5, 0.1187], ["Cd", "2g", 0, 0.5, 0.6316], ["S", "1a", 0, 0, 0], ["S", "1d", 0, 0, 0.5], ["S", "2f", 0.5, 0.5, 0.2365]]}}, "notes_on_the_results": {"notes": ["Through its 4 S, Mg shares corners with 8 Mg (Mg–S–Mg 108 to 113°) and 4 Cd. Through its 4 S, Cd shares corners with 4 Mg and 8 Cd (Cd–S–Cd 107 to 111°).", "No moments survive from a start with parallel spins.", "The band gap is direct, at Γ."]}, "run_times": {"relaxation_and_ground_state": ["The learned potential PET-MAD, first guess at the structure, which DFT may not use (8 atoms): 11 s on 4 vCPUs (Intel Xeon).", "r²SCAN single point, 2 runs (8 atoms): 12 s (50 k-points, spin-polarised) and 13 s (196 k-points) on 4 vCPUs (AMD EPYC).", "r²SCAN relaxation (8 atoms, 50 k-points, 3 steps): 10 s on 4 vCPUs (AMD EPYC).", "r²SCAN single point with band energies, 2 runs (8 atoms, 50 k-points): 7 s (bands at 3 k-points) and 14 s (bands at 58 k-points) on 4 vCPUs (AMD EPYC).", "Together these used 4.5 vCPU-minutes."]}}